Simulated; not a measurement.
{"formula": "NaIO2F2", "space_group": "Cmcm", "property": "Seebeck coefficient against doping and temperature", "of": {"carriers": "electrons"}, "method": {"name": "Boltzmann equation at a constant relaxation time, on HSE06's bands with spin–orbit coupling, as our own script fitted them to its levels and r²SCAN's", "program": "The DFT code and BoltzTraP2 26.3.1", "known_error": "In our only tests with gaps over 1 eV in r²SCAN, on three oxides and TiCoSb, whose gaps reach 2.2 eV, it fell short of all 14 measured coefficients, typically by a third."}, "notes": ["BoltzTraP2 interpolated the bands from 484 k-points that symmetry leaves distinct, and misses further points near the edges by about 2 meV.", "Each mass is that of one parabolic band with as many electrons and the same conductivity or Seebeck coefficient.", "While one sign of carrier conducts, the coefficient depends on how the relaxation time changes with energy, and not on its length. The second set of values has scattering in proportion to the density of states, which in doped crystals missed measurements by more, nearly always falling short, and sometimes had the wrong sign.", "Doping only moves the Fermi level in the static crystal's bands, which is crude at 10²¹ per cm³. Phonon drag and polarons are left out, and whether the crystal can be so doped or so heated isn't calculated.", "The remaining notes are on the crystal's structure and ground state.", "The gap of a halide in r²SCAN is typically 25 to 35% too narrow, by our tests."], "caution": "Some of these results are doubtful; see the notes after them.", "structure": {"cell": {"a": 6.965, "b": 7.29, "c": 7.343}, "sites": [["Na", "4a", 0, 0, 0], ["I", "4c", 0, 0.464, 0.25], ["O", "8f", 0, 0.3112, 0.0606], ["F", "8g", 0.2073, 0.9642, 0.25]], "relaxed_in": "r²SCAN", "starting_structure": "a measured one from the Crystallography Open Database"}, "values": {"net_doping_per_cm3": [1e+18, 1e+19, 1e+20, 1e+21], "seebeck_coefficient_microvolt_per_K": {"300 K": [-697, -498, -300, -110], "600 K": [-758, -560, -361, -165], "900 K": [-792, -593, -395, -197]}, "seebeck_coefficient_with_scattering_by_density_of_states_microvolt_per_K": {"300 K": [-681, -483, -285, -95], "600 K": [-739, -541, -342, -146], "900 K": [-770, -572, -374, -175]}, "seebeck_coefficient_by_axis_microvolt_per_K": {"a": {"300 K": [-700, -501, -303, -114], "600 K": [-762, -564, -366, -170], "900 K": [-795, -597, -398, -200]}, "b": {"300 K": [-683, -485, -289, -118], "600 K": [-792, -594, -397, -217], "900 K": [-864, -666, -469, -279]}, "c": {"300 K": [-689, -490, -292, -98], "600 K": [-742, -544, -345, -148], "900 K": [-777, -579, -380, -184]}}, "conductivity_over_relaxation_time_1e18_per_ohm_m_s": {"300 K": [0.013, 0.13, 1.3, 12], "600 K": [0.012, 0.12, 1.1, 11], "900 K": [0.01, 0.1, 1.0, 9.4]}, "conductivity_over_relaxation_time_by_axis_1e18_per_ohm_m_s": {"a": {"300 K": [0.03, 0.3, 3.0, 28], "600 K": [0.027, 0.27, 2.7, 25], "900 K": [0.024, 0.24, 2.4, 22]}, "b": {"300 K": [0.00015, 0.0015, 0.015, 0.13], "600 K": [0.00014, 0.0014, 0.014, 0.14], "900 K": [0.00016, 0.0016, 0.016, 0.17]}, "c": {"300 K": [0.0096, 0.096, 0.95, 8.4], "600 K": [0.0077, 0.076, 0.76, 6.7], "900 K": [0.0062, 0.062, 0.61, 5.5]}}, "fermi_level_above_the_conduction_band_bottom_eV": {"300 K": [-0.16, -0.1, -0.04, 0.05], "600 K": [-0.35, -0.24, -0.12, 0.03], "900 K": [-0.57, -0.39, -0.21, -0.01]}, "conductivity_mass_in_electron_masses": {"300 K": [2.1, 2.1, 2.2, 2.3], "600 K": [2.4, 2.4, 2.5, 2.6], "900 K": [2.8, 2.8, 2.8, 3.0]}, "seebeck_mass_in_electron_masses": {"300 K": [4.8, 4.8, 4.7, 4.0], "600 K": [3.9, 3.9, 3.8, 3.5], "900 K": [3.4, 3.4, 3.3, 3.1]}, "highest_power_factor_over_relaxation_time_1e10_W_per_m_K2_s": {"300 K": 17, "600 K": 30, "900 K": 37}, "doping_at_that_power_factor_per_cm3": {"300 K": 5e+20, "600 K": 9e+20, "900 K": 1e+21}, "seebeck_coefficient_at_that_power_factor_microvolt_per_K": {"300 K": -171, "600 K": -178, "900 K": -197}, "gap_of_these_bands_eV": 5.94}, "ground_state": {"method": "r²SCAN", "program": "dft", "energy_above_hull_meV_per_atom": 0, "magnetic_order": "none"}, "notes_on_the_results": {"notes": ["The bands are r²SCAN's, corrected by a fit to HSE06's own levels at 54 k-points. Near the edges the fit misses a point that is left out of it by about 10 meV, on average.", "The bands have a gap of 5.94 eV, against a gap of 4.90 eV in r²SCAN with spin–orbit coupling.", "Within 0.3 eV of their bottom, the conduction bands have minima at the zone-boundary point k = (0.5, 0.5, 0) (one valley). Here k is in the reciprocal axes of the conventional cell. Valleys with a barrier of under 15 meV between them count as one.", "The values without an axis are for grains of all orientations side by side. It can conduct under 5% as well along b as it does at best, so the coefficient there is of little use.", "The highest power factor is sought among the dopings of 10¹⁷ to 10²¹ per cm³ that give the coefficient the carriers' own sign, and leave the Fermi level within 0.5 eV of the gap. At 900 K it is still rising at one of those limits."]}, "run_times": {"this_property": ["r²SCAN+SOC single point with band energies, 6 runs (12 atoms, 75 k-points): from 7 s (bands at 12 k-points) to 28 s (bands at 125 k-points) on 16 vCPUs (AMD EPYC), summing to 2.1 min.", "Gaussian-process model of a hybrid's correction to the bands, 4 runs: 5 to 6 s each on 4 vCPUs (Intel Xeon), summing to 21 s.", "HSE06+SOC single point with band energies, 3 runs (12 atoms, 32 k-points, light settings): from 53 s (bands at 12 k-points) to 75 s (bands at 18 k-points) on 16 vCPUs (AMD EPYC), summing to 3.2 min.", "BoltzTraP2, band interpolation and Boltzmann transport (12 atoms, 12 bands, 484 irreducible k-points): 6 s on 4 vCPUs (Intel Xeon).", "BoltzTraP2, band interpolation and search for valleys (12 atoms, 12 bands, 484 irreducible k-points): 3 s on 4 vCPUs (Intel Xeon).", "Together these used 87 vCPU-minutes."]}}